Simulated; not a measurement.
{"formula": "HgCrNpO6", "space_group": "C2/c", "property": "effective masses", "method": {"name": "r²SCAN without spin–orbit coupling or phonons, as the bare bands' conductivity masses, averaged over each edge's carriers at 300 K", "program": "The DFT code and BoltzTraP2 26.3.1", "known_error": "We have no test on magnets or on f bands, whose masses depend strongly on the functional."}, "notes": ["A carrier's mass is the harmonic mean over directions.", "The distance to the next band is the least at one k-point, among the states within 0.1 eV of the edge.", "A density-of-states mass is that of one band with both spins which would hold as many carriers.", "The moments are held in their order, which a real crystal may have lost at 300 K. Another order, even of nearly the same energy, can halve or double a heavy mass.", "In reality an actinide's 5f bands are much changed by spin–orbit coupling and by correlation, which are left out, so the figures for any edge that is made of them are only a rough guide.", "Coordinates of k are in the reciprocal axes of the conventional cell.", "The remaining notes are on the crystal's structure and ground state.", "A partly filled 5f shell has several states in r²SCAN, and a calculation can end in one that is up to 0.1 eV per atom above the lowest, with another gap and another ranking of the magnetic orders. An order of the 5f electrons can distort a crystal far more here than it really does: in our tests it strained a cubic one by 3.5%.", "The ground state's moments on neptunium are the spins alone, without the orbital moments that spin–orbit coupling brings. The real moments on neptunium, and their order, may be quite different, or they may vanish.", "r²SCAN puts the filled 5f levels of neptunium too high and the empty ones too low, so the real gap may be much wider than r²SCAN's, as it was by 1.5 to 2 eV in our tests of three dioxides.", "r²SCAN can choose the wrong magnetic order, or give one to a crystal that really has none."], "caution": "Some of these results are doubtful; see the notes after them.", "structure": {"cell": {"a": 5.548, "b": 8.896, "c": 9.999, "beta": 91.24}, "sites": [["Hg", "4a", 0, 0, 0], ["Cr", "4e", 0, 0.2842, 0.25], ["Np", "4e", 0, 0.6272, 0.25], ["O", "8f", 0.1203, 0.4533, 0.1468], ["O", "8f", 0.1454, 0.1499, 0.1381], ["O", "8f", 0.1888, 0.2219, 0.6507]], "relaxed_in": "r²SCAN", "starting_structure": "a calculated one from the Alexandria database"}, "values": {"electron_mass_mₑ": 2.6, "electron_masses_by_direction_mₑ": {"along b": 1.6, "at 29° from a": 2.3, "along [101]": 12}, "electron_density_of_states_mass_mₑ": 1.8, "effective_density_of_conduction_states_at_300_K_per_cm3": 6e+19, "conduction_bottom_at": "zone-boundary point k = (0, 1, 0)", "distance_to_the_next_conduction_band_of_its_spin_eV": 0.0, "distance_to_the_conduction_bottom_of_the_other_spin_eV": 1.26, "hole_mass_mₑ": 2.1, "hole_masses_by_direction_mₑ": {"at 21° from [101]": 1.1, "along b": 3.2, "at 11° from [10−1]": 5.0}, "hole_density_of_states_mass_mₑ": 1.5, "effective_density_of_valence_states_at_300_K_per_cm3": 4.7e+19, "valence_top_at": "Γ", "distance_to_the_next_valence_band_of_its_spin_eV": 0.17, "distance_to_the_valence_top_of_the_other_spin_eV": 0.87}, "ground_state": {"method": "r²SCAN", "program": "dft", "energy_above_hull_meV_per_atom": 76, "magnetic_order": "ferromagnetic", "kind_of_order_is_decided_in_this_method": false}, "notes_on_the_results": {"notes": ["The gap of these bands, 0.18 eV, is well under HSE06's, 1.81, so their edges may be other states than the real ones, or have other shapes.", "The real crystal may be a metal, without these band edges.", "The remaining notes are on the crystal's structure and ground state.", "The crystal's relaxation began in space group P-31c with 18 atoms in the primitive cell, and didn't keep that symmetry.", "The magnetic order is undecided, since the lowest states are too close to rank with confidence.", "The gap depends on the order: in r²SCAN and on the same k-points, another state, with opposed spins and no net moment, has a gap that is 0.23 eV wider."]}, "run_times": {"this_property": ["r²SCAN single point with band energies, 5 runs (18 atoms, 180 k-points, spin-polarised): from 90 s (bands at 65 k-points) to 3.5 min (bands at 320 k-points) on 16 vCPUs (Intel Xeon), summing to 11 min.", "BoltzTraP2, band interpolation and Boltzmann transport (18 atoms, 7 bands, 590 irreducible k-points): 8 s on 4 vCPUs (Intel Xeon).", "Together these used 2.9 vCPU-hours."]}}